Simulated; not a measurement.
{"formula": "Hg(IO3)2", "space_group": "P2_1", "property": "band gap", "method": {"name": "HSE06, without phonons or spin–orbit coupling, but for the values that name the coupling", "program": "dft"}, "notes": ["The change that spin–orbit coupling makes to the gap is from HSE06 made self-consistent with it.", "Coordinates of k are in the reciprocal axes of the conventional cell."], "values": {"band_gap_eV": 4.29, "gap_type": "direct", "valence_top_at": "zone-boundary point k = (0.5, 0, −0.5)", "conduction_bottom_at": "zone-boundary point k = (0.5, 0, −0.5)", "least_direct_gap_eV": 4.29, "band_gap_with_spin_orbit_eV": 4.19, "gap_type_with_spin_orbit": "indirect, but nearly direct", "least_direct_gap_with_spin_orbit_eV": 4.21}, "structure": {"cell": {"a": 5.707, "b": 5.616, "c": 8.915, "beta": 102.88}, "sites": [["Hg", "2a", 0.0792, 0, 0.1724], ["I", "2a", 0.2741, 0.4816, 0.5724], ["I", "2a", 0.4355, 0.5209, 0.1526], ["O", "2a", 0.0355, 0.6902, 0.5812], ["O", "2a", 0.1688, 0.3369, 0.0686], ["O", "2a", 0.2294, 0.3216, 0.7449], ["O", "2a", 0.3109, 0.6704, 0.3022], ["O", "2a", 0.3375, 0.7552, 0.0113], ["O", "2a", 0.4714, 0.1718, 0.3402]], "relaxed_in": "r²SCAN+rVV10", "starting_structure": "a measured one from the Crystallography Open Database"}, "ground_state": {"method": "r²SCAN+rVV10", "program": "dft", "energy_above_hull_meV_per_atom": 0, "band_gap_eV": 3.24, "band_gap_with_spin_orbit_eV": 3.16, "magnetic_order": "none"}, "notes_on_the_results": {"on_the_method": {"known_error": "In our tests on crystals other than halides to which it gave 4 to 6 eV, HSE06 missed 14 measured band gaps by 0.4 eV on average, nearly always too narrow, and 28 edges of absorption by as much, either way."}}, "run_times": {"this_property": ["HSE06 single point with band energies, 2 runs (18 atoms): 26 s (12 k-points, bands at 2 k-points) and 83 s (24 k-points, bands at 5 k-points) on 16 vCPUs (AMD EPYC).", "HSE06+SOC single point with band energies (18 atoms, 12 k-points, bands at 2 k-points): 3.4 min on 16 vCPUs (AMD EPYC).", "Together these used 84 vCPU-minutes."]}}